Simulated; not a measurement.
{"series": "Core levels after adsorption of the compounds MCl3 on bare Ir(111)", "what_changes": "the central atom M", "about": "These values are gathered from the members' own records, and the series may have further members that aren't given here. A pair of members is compared in the methods that have both. The methods disagree on it if two put it in opposite orders, each by more than any stated margin, and it's otherwise too close to tell if one is within that margin. Signs are counted likewise. A percentage is null where the mean size is within the margin. Agreement between methods doesn't show that they're right.", "quantities": [{"quantity": "shift of the named atom's line from the free molecule's, in eV", "methods_and_checks": ["Plane-wave PAW DFT in VASP 6.6.1, as the difference of total energies with and without a core hole, corrected on a surface for the hole's periodic images. Each functional takes the same structure, which r²SCAN+rVV10 in our DFT code relaxed, mostly from a learned potential's proposal. Each element's binding energies are tied to one measured line, so the functionals' agreement on their size shows little, and it's their changes between members that test them. The runs have a frozen core, and on our test molecules r²SCAN's 2p shifts of Al, Si, P and S were on average 6 to 7% larger than all-electron PySCF's, by up to 0.6 eV, and some metals' were off by as large a share or more. A small shift whose initial- and final-state parts nearly cancel can be off by a larger one. A member with unlike atoms of an element gives the sort that its note names. Unless the quantity names an element, that atom can be of another element from one member to the next, as the one that binds comes first. Outside metals each face has its own zero, its vacuum level, so a change of binding energy between faces includes that of their potentials, and spectra wouldn't show it as it stands. Members can differ in their site and coverage, and their own records have the known errors."], "members": [{"member": "BCl3", "note": "1s of B in BCl3, bonded to 3 Cl, and to Ir of the surface; counted from free BCl3's B bonded to 3 Cl; its sort is unchecked against measurements", "r²SCAN": -3.62, "RPBE": -3.52, "PBEsol": -3.28}, {"member": "AlCl3", "note": "2p3/2 of Al in AlCl3, bonded to 3 Cl, and to Ir of the surface; counted from free AlCl3's Al bonded to 3 Cl; its sort is unchecked against measurements", "r²SCAN": -3.55, "RPBE": -3.55, "PBEsol": -3.36}, {"member": "PCl3", "note": "2p3/2 of P in PCl3, bonded to 3 Cl, and to Ir of the surface; counted from free PCl3's P bonded to 3 Cl; its sort is unchecked against measurements", "r²SCAN": -1.89, "RPBE": -2.05, "PBEsol": -1.85}, {"member": "InCl3", "note": "3d5/2 of In in InCl3, bonded to 3 Cl, and to Ir of the surface; counted from free InCl3's In bonded to 3 Cl; its sort is unchecked against measurements", "r²SCAN": -3.65, "RPBE": -3.66, "PBEsol": -3.5}], "agreement": {"margin": 0.1, "all methods": {"on_each_member's_sign": {"agree": 4, "disagree": 0}, "on_each_pair's_order": {"agree": 3, "disagree": 0, "too_close_to_tell": 3}}, "RPBE against r²SCAN": {"on_each_member's_sign": {"agree": 4, "disagree": 0}, "on_each_pair's_order": {"agree": 3, "disagree": 0, "too_close_to_tell": 3}, "mean_difference": -0.0175, "mean_absolute_difference_as_percent_of_the_mean_size": 2.1, "mean_absolute_difference_in_changes_between_members_as_percent_of_their_mean_size": 14.8}, "PBEsol against r²SCAN": {"on_each_member's_sign": {"agree": 4, "disagree": 0}, "on_each_pair's_order": {"agree": 3, "disagree": 0, "too_close_to_tell": 3}, "mean_difference": 0.18, "mean_absolute_difference_as_percent_of_the_mean_size": 5.7, "mean_absolute_difference_in_changes_between_members_as_percent_of_their_mean_size": 17.6}}}, {"quantity": "Cl 2p3/2 binding energy from the Fermi level, in eV", "methods_and_checks": ["Plane-wave PAW DFT in VASP 6.6.1, as the difference of total energies with and without a core hole, corrected on a surface for the hole's periodic images. Each functional takes the same structure, which r²SCAN+rVV10 in our DFT code relaxed, mostly from a learned potential's proposal. Each element's binding energies are tied to one measured line, so the functionals' agreement on their size shows little, and it's their changes between members that test them. The runs have a frozen core, and on our test molecules r²SCAN's 2p shifts of Al, Si, P and S were on average 6 to 7% larger than all-electron PySCF's, by up to 0.6 eV, and some metals' were off by as large a share or more. A small shift whose initial- and final-state parts nearly cancel can be off by a larger one. A member with unlike atoms of an element gives the sort that its note names. Unless the quantity names an element, that atom can be of another element from one member to the next, as the one that binds comes first. Outside metals each face has its own zero, its vacuum level, so a change of binding energy between faces includes that of their potentials, and spectra wouldn't show it as it stands. Members can differ in their site and coverage, and their own records have the known errors."], "members": [{"member": "BCl3", "note": "2p3/2 of Cl in BCl3, bonded to B, and to Ir of the surface; its sort is unchecked against measurements", "r²SCAN": 198.65, "RPBE": 198.73, "PBEsol": 198.75}, {"member": "AlCl3", "note": "2p3/2 of Cl in AlCl3, bonded to Al, and to Ir of the surface; its sort is unchecked against measurements", "r²SCAN": 198.44, "RPBE": 198.49, "PBEsol": 198.5}, {"member": "PCl3", "note": "2p3/2 of Cl in PCl3, bonded to P; its sort is unchecked against measurements", "r²SCAN": 199.21, "RPBE": 199.16, "PBEsol": 199.14}, {"member": "GaCl3", "note": "2p3/2 of Cl in GaCl3, bonded to Ga, and to Ir of the surface; its sort is unchecked against measurements", "r²SCAN": 198.05, "RPBE": 198.12, "PBEsol": 198.14}, {"member": "InCl3", "note": "2p3/2 of Cl in InCl3, bonded to In, and to Ir of the surface; its sort is unchecked against measurements", "r²SCAN": 197.8, "RPBE": 197.87, "PBEsol": 197.9}], "agreement": {"margin": 0.1, "all methods": {"on_each_member's_sign": {"agree": 5, "disagree": 0}, "on_each_pair's_order": {"agree": 10, "disagree": 0}}, "RPBE against r²SCAN": {"on_each_member's_sign": {"agree": 5, "disagree": 0}, "on_each_pair's_order": {"agree": 10, "disagree": 0}, "mean_difference": 0.044, "mean_absolute_difference_as_percent_of_the_mean_size": 0.0, "mean_absolute_difference_in_changes_between_members_as_percent_of_their_mean_size": 8.2}, "PBEsol against r²SCAN": {"on_each_member's_sign": {"agree": 5, "disagree": 0}, "on_each_pair's_order": {"agree": 10, "disagree": 0}, "mean_difference": 0.056, "mean_absolute_difference_as_percent_of_the_mean_size": 0.0, "mean_absolute_difference_in_changes_between_members_as_percent_of_their_mean_size": 11.1}}}, {"quantity": "shift from the substrate's own line, of a surface atom that the species has changed, in eV", "methods_and_checks": ["Plane-wave PAW DFT in VASP 6.6.1, as the difference of total energies with and without a core hole, corrected on a surface for the hole's periodic images. Each functional takes the same structure, which r²SCAN+rVV10 in our DFT code relaxed, mostly from a learned potential's proposal. Each element's binding energies are tied to one measured line, so the functionals' agreement on their size shows little, and it's their changes between members that test them. The runs have a frozen core, and on our test molecules r²SCAN's 2p shifts of Al, Si, P and S were on average 6 to 7% larger than all-electron PySCF's, by up to 0.6 eV, and some metals' were off by as large a share or more. A small shift whose initial- and final-state parts nearly cancel can be off by a larger one. A member with unlike atoms of an element gives the sort that its note names. Unless the quantity names an element, that atom can be of another element from one member to the next, as the one that binds comes first. Outside metals each face has its own zero, its vacuum level, so a change of binding energy between faces includes that of their potentials, and spectra wouldn't show it as it stands. Members can differ in their site and coverage, and their own records have the known errors."], "members": [{"member": "BCl3", "note": "4f7/2 of surface Ir bonded to 9 Ir, and to B of the species; its sort is unchecked against measurements", "r²SCAN": -0.44, "RPBE": -0.43, "PBEsol": -0.44}, {"member": "AlCl3", "note": "4f7/2 of surface Ir bonded to 9 Ir, and to Al of the species; its sort is unchecked against measurements", "r²SCAN": -0.48, "RPBE": -0.47, "PBEsol": -0.48}, {"member": "PCl3", "note": "4f7/2 of surface Ir bonded to 9 Ir, and to P of the species; its sort is unchecked against measurements", "r²SCAN": 0.05, "RPBE": 0.01, "PBEsol": -0.01}, {"member": "GaCl3", "note": "4f7/2 of surface Ir bonded to 9 Ir, and to Ga of the species; its sort is unchecked against measurements", "r²SCAN": -0.38, "RPBE": -0.38, "PBEsol": -0.38}, {"member": "InCl3", "note": "4f7/2 of surface Ir bonded to 9 Ir, and to Cl of the species; its sort is unchecked against measurements", "r²SCAN": -0.2, "RPBE": -0.2, "PBEsol": -0.19}], "agreement": {"margin": 0.1, "all methods": {"on_each_member's_sign": {"agree": 4, "disagree": 0, "too_close_to_tell": 1}, "on_each_pair's_order": {"agree": 7, "disagree": 0, "too_close_to_tell": 3}}, "RPBE against r²SCAN": {"on_each_member's_sign": {"agree": 4, "disagree": 0, "too_close_to_tell": 1}, "on_each_pair's_order": {"agree": 7, "disagree": 0, "too_close_to_tell": 3}, "mean_difference": -0.004, "mean_absolute_difference_as_percent_of_the_mean_size": 3.9, "mean_absolute_difference_in_changes_between_members_as_percent_of_their_mean_size": 8.5}, "PBEsol against r²SCAN": {"on_each_member's_sign": {"agree": 4, "disagree": 0, "too_close_to_tell": 1}, "on_each_pair's_order": {"agree": 7, "disagree": 0, "too_close_to_tell": 3}, "mean_difference": -0.01, "mean_absolute_difference_as_percent_of_the_mean_size": 4.5, "mean_absolute_difference_in_changes_between_members_as_percent_of_their_mean_size": 10.8}}}]}